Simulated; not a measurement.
{"property": "capture of carriers at a defect's level", "host": "crystalline InGaZnO₄, with Ga and Zn ordered in rows", "formula": "InGaZnO4", "space_group": "P2/m", "defect": "a vacancy of In next to a vacancy of O", "symbol": "v_In–v_O", "level": "(+2/+1)", "lies_on": "site 2 of In's 2 kinds (6 O at a mean 2.19 Å in the crystal) and site 4 of O's 4 kinds (3 In and 1 Zn at a mean 2.12 Å in the crystal)", "method": "Every value is calculated by DFT, and not measured, in our plane-wave PAW DFT code. Each is under its method's name: the screened hybrid HSE06; DD-r²SCAN, which is r²SCAN with a share of 1/ε∞ = 0.247 of unscreened exact exchange; the middle-range hybrid HISS; or plain r²SCAN, whose gap is too narrow. The cell has 168 sites, on r²SCAN's lattice, with one mean-value k-point and smooth cutoffs centred on 510 eV (HSE06 and HISS) and 540 eV (DD-r²SCAN and r²SCAN). Each charge's start came from a search of many sites, shapes and spins in r²SCAN and HSE06, on an earlier build. HSE06 relaxed those starts. To find two states that a downhill path joins, one charge's structure is then given the other charge and relaxed. Each method relaxed both states at those spins, and followed each along the line through the minima, with closed shells kept unpolarised. Lower electronic states were searched for at both minima's structures, and not at the other points. The points take a looser SCF tolerance than the default, which moved a test's energy by under 0.2 meV. Where the carrier leaves its orbital on the defect, the difference of the two curves is extended as a straight line. Levels have Kumagai and Oba's correction (Phys. Rev. B 89, 195205), and count from that method's own band edges. The ions beyond the cell are added, as a second vibration that a point charge displaces, to the relaxation energies, Huang–Rhys factors, light, barriers and cross-sections. Cross-sections follow Alkauskas, Yan and Van de Walle (Phys. Rev. B 90, 075202), on each method's anharmonic curves. All take HSE06's electron–phonon coupling with the bands within 26 meV of the edge, uncorrected for the cell's charge, and a point charge's Sommerfeld factor at HSE06's harmonic mean mass. That analysis is by our own code. There is no spin–orbit coupling, dispersion term, vibrational entropy or narrowing of the gap by vibrations.", "lab_check": {"result": "This kind missed most of the marks that were set before it was compared with measurements. Only its levels passed. The figures are HSE06's, mostly for Si, Ge and GaN, and no gate oxide or silicon nitride was checked.", "levels": "Passed in HSE06 and DD-r²SCAN, and missed in the other two. 55 of 57 were found, and missed by 0.13 eV on average (10% of the gap), and by up to 0.67. DD-r²SCAN's missed by 0.13, HISS's by 0.18 and r²SCAN's by 0.28. Differences within a host missed by 0.14 eV, which is 90% of their mean size, though those over 0.2 eV had the right sign in 93% of pairs. The only three in oxides (Ga₂O₃ and ZnO) were all about 0.4 eV too shallow (34 to 71% of their depth). HSE06's gaps of GaN and AlN are 8% too narrow, and the other hybrids' 5 to 16% too wide. Oxides' gaps may be further off.", "relaxation_energies": "Missed. 20 were too large by 0.17 eV on average (53% of the measured mean), as an offset and not a factor, and the other hybrids' were larger still. In GaN about 0.07 eV of that comes from how the measured ones are defined. Changes within a host were good to 28%, and those over 0.1 eV had the right sign in 96% of pairs. Ten phonon energies were 37% too low, largely as they leave out the ions beyond the cell.", "light": "Missed. All 16 energies were too low, by 0.45 eV on average (17%; DD-r²SCAN's missed by 12% and HISS's by 11%) and by up to 1.3 in ZnO, though changes over 0.2 eV within a host all had the right sign. Ten widths in GaN were within 11% on average, but their order was unreliable.", "cross_sections": "Missed badly. 30 of 44 got a value. The 16 that release under three times their relaxation energy were off by a median factor of 10, and by up to 10⁵. The other 14 were off by a median factor of about 6,000, and by up to 10¹⁰ or more, nearly all too low, as were all 7 at attractive centres.", "barriers": "Missed. The cross-sections' own had a value for only 11, which missed by 0.02 eV on average, or as much as their size. Of the 16 classical barriers on the curves, 8 were under 0.1 eV, and the rest were 0.12 to 2.3 eV. So a high barrier or a small cross-section here doesn't show that the real capture is slow."}, "known_error": "A random sample, of 69 levels of 25 defects, was repeated in HSE06 in a cell about twice as large, at one k-point. In gaps over 2 eV the levels moved by 0.3% of the gap on average, the relaxation energies by 1.5% of their mean and the barriers by 5% of theirs. In narrower gaps those were 1.3%, 7% and 27%, the last mostly in a few cases. Cross-sections typically moved under twofold, but at worst by over 10⁵ (in Ge). By the later, fuller set of those repeats, about one in nine distances between the minima, and one in seven Huang–Rhys factors, moved by 10% or more. Searching 26 crossings in all coordinates changed their barriers by about 20% of their mean, and lowered 5 by over 0.1 eV. In a small cell, VASP's HSE06 repeated 172 sums of the two relaxation energies to 0.3% of their mean in the wider gaps, and to 0.5% in the narrower. In one more it ended in another electronic state, and was 55% higher. A barrier that rests on an extended curve is rough. Searching 61 defects again, with three times the random moves, found a lower state at 7 of their 183 stable charges (4%).", "definitions": "Q is the mass-weighted distance along the straight line from the higher charge's minimum (x = 0) to the lower's (x = 1). A charge's relaxation energy is its energy at the other's structure above its own minimum. Its phonon energy is from the cell's curvature along Q about that minimum, and its Huang–Rhys factor counts the phonons in its relaxation. A barrier on the curves is the least classical energy at which the two states meet, with the carrier at its band's edge. Tunnelling or a crossing off the line can make a real activation energy far lower, and a repulsive centre's field adds to it. Marcus's is (released − λ)²/4λ, for the mean relaxation energy λ, where the two are within twofold. A capture is inverted if it releases more than the final charge's relaxation energy. Light's energies are vertical ones, between the level and that band's edge. They're given where they lie in the gap and both charges keep the carrier on the defect, and don't show that it glows. A width is at half height, for a Gaussian. It takes one vibration along the line for all those in the cell, and so is narrower than they would give wherever soft and stiff ones both take part. A cross-section is for direct capture by many phonons alone, into one final structure, and is the coefficient over √(3kT/m), with the density-of-states mass. It leaves out capture through excited or hydrogen-like states, other vibrations, Auger capture and light, so a real one can be far larger. The carrier is taken to be in its band, though many oxides trap holes by themselves. A host's atom between the sites, with an empty site beside it, has sometimes just swung aside by about 1 Å, with its bonds whole. A small v is a vacancy.", "notes_with_values_in_HSE06_unless_they_name_another_method": ["Some of these results are doubtful; see the notes after them."], "band_gap_eV": {"HSE06": 3.02, "DD-r²SCAN": 4.08, "HISS": 4.04, "r²SCAN": 1.79}, "level_above_valence_band_eV": {"HSE06": 3.01, "DD-r²SCAN": 3.61, "HISS": 3.73, "r²SCAN": 1.93}, "distance_between_the_minima_u½Å": {"HSE06": 4.7, "DD-r²SCAN": 4.77, "HISS": 4.79, "r²SCAN": 4.55}, "longest_move_of_an_atom_Å": {"HSE06": 0.32, "DD-r²SCAN": 0.28, "HISS": 0.26, "r²SCAN": 0.38}, "part_of_each_relaxation_energy_from_ions_beyond_the_cell_eV": 0.26, "states": [{"charge": 2, "net_spin_μB": 1, "structure_in_HSE06": "One O lies between the sites, with 1 O at 1.30 Å and 1 In at 2.20 Å. A 4-fold site of O is empty, 3.62 Å from the O. A 4-fold site of O is empty, 1.94 Å from the O. A 6-fold site of In is empty, 1.57 Å from the O. Of the host's other atoms, these have drawn together: O–In from 3.38 to 2.38 Å. Of the host's other atoms, these have drawn apart: In–O from 2.17 to 2.86 Å.", "relaxation_energy_eV": {"HSE06": 1.02, "DD-r²SCAN": 1.14, "HISS": 1.23, "r²SCAN": 0.83}, "phonon_energy_meV": {"HSE06": 17, "DD-r²SCAN": 18, "HISS": 19, "r²SCAN": 16}, "Huang_Rhys_factor": {"HSE06": 48.0, "DD-r²SCAN": 53.0, "HISS": 56.0, "r²SCAN": 40.0}}, {"charge": 1, "net_spin_μB": 2, "structure_in_HSE06": "One O lies between the sites, with 1 O at 1.30 Å and 1 In at 2.20 Å. A 4-fold site of O is empty, 3.63 Å from the O. A 4-fold site of O is empty, 1.96 Å from the O. A 6-fold site of In is empty, 1.57 Å from the O. Of the host's other atoms, these have drawn together: O–In from 3.38 to 2.37 Å. Of the host's other atoms, these have drawn apart: In–O from 2.17 to 2.86 Å.", "relaxation_is_a_rough_one_from_an_extended_curve_in": "HSE06, DD-r²SCAN, HISS and r²SCAN", "relaxation_energy_eV": {"HSE06": 0.87, "DD-r²SCAN": 0.85, "HISS": 0.91, "r²SCAN": 0.69}, "phonon_energy_meV": {"HSE06": 15, "DD-r²SCAN": 17, "HISS": 17, "r²SCAN": 12}, "Huang_Rhys_factor": {"HSE06": 45.0, "DD-r²SCAN": 39.0, "HISS": 41.0, "r²SCAN": 38.0}}], "electron_capture": {"reaction": "v_In–v_O(+2) + e⁻ → v_In–v_O(+1)", "centre": "attractive", "energy_released_eV": {"HSE06": 0.01, "DD-r²SCAN": 0.47, "HISS": 0.31, "r²SCAN": -0.14}, "barrier_rests_on_an_extended_curve_in": "HSE06, DD-r²SCAN, HISS and r²SCAN", "barrier_on_the_curves_eV": {"DD-r²SCAN": 0.05}, "Marcus's_barrier_eV": {"HSE06": 0.23, "DD-r²SCAN": 0.07, "HISS": 0.13, "r²SCAN": 0.26}, "absorbed_light_that_frees_the_carrier_eV": {"HSE06": 1.03, "DD-r²SCAN": 1.61, "HISS": 1.54, "r²SCAN": 0.69}, "no_cross_section": "No usable electron–phonon coupling was obtained."}, "hole_capture": {"reaction": "v_In–v_O(+1) + h⁺ → v_In–v_O(+2)", "centre": "repulsive", "energy_released_eV": {"HSE06": 3.01, "DD-r²SCAN": 3.61, "HISS": 3.73, "r²SCAN": 1.93}, "Marcus's_barrier_eV": {"HSE06": 1.13, "DD-r²SCAN": 1.72, "HISS": 1.66, "r²SCAN": 0.46}, "emitted_light_eV": {"HSE06": 1.99, "DD-r²SCAN": 2.47, "HISS": 2.5, "r²SCAN": 1.1}, "its_width_at_0_K_eV": {"HSE06": 0.43, "DD-r²SCAN": 0.45, "HISS": 0.46, "r²SCAN": 0.4}, "direct_multiphonon_cross_section_at_300_K_cm²": {"HSE06": "under 1e-24", "DD-r²SCAN": "under 1e-24", "HISS": "under 1e-24", "r²SCAN": 4.1e-24}, "in_HSE06": {"coupling_eV_per_u½Å": 0.0036, "coupling_taken_at": "v_In–v_O(+1)", "Sommerfeld_factor_at_300_K": 0.00055}}, "agreement_between_methods": {"the_level_lies": {"in the gap's upper half": "HSE06, DD-r²SCAN and HISS", "outside the gap": "r²SCAN"}, "the_lower_barrier_on_the_curves_is": {"the electron's": "HSE06, DD-r²SCAN, HISS and r²SCAN"}, "the_electron's_capture_is": {"not inverted": "HSE06, DD-r²SCAN, HISS and r²SCAN"}, "the_hole's_capture_is": {"inverted": "HSE06, DD-r²SCAN, HISS and r²SCAN"}, "range_of_λ_among_the_hybrids_as_percent_of_its_mean": 13}, "atoms_in_HSE06": {"orbital_that_takes_the_carrier": "By Löwdin's projections at x = 0.75 and one k-point, which can make like atoms differ, it has 18% on In2 (mostly p), 16% on In3 (mostly p), 6% on O8 (mostly p) and 6% on Zn1 (mostly s), and 13% on the half of the atoms that is furthest from the defect.", "bonds_and_near_distances_that_change_most_Å_from_+2_to_+1": ["Ga2–O9 2.731 → 2.271", "In3–Zn1 4.050 → 3.697", "In2–Zn1 3.996 → 3.671", "In2–In3 3.594 → 3.318", "Zn1–O10 2.078 → 2.210", "O13–Zn3 2.268 → 2.360", "Zn2–O14 2.277 → 2.366", "Zn4–O11 2.402 → 2.328", "In3–O12 2.104 → 2.170"], "columns": "atom | place at x = 0, in Å from the defect's middle | move to x = 1, in Å | moments at x = 0 and 1, in μB | Bader charges likewise", "nearest_atoms": ["O1 | -1.01 -0.69 -0.93 | -0.01 0.01 -0.01 | 0.50 0.51 | -0.32 -0.32", "O2 | -1.93 -0.04 -1.57 | -0.01 0.01 0.00 | 0.41 0.41 | -0.43 -0.43", "In1 | -1.97 -2.49 -0.10 | -0.01 0.00 -0.01 | 0.01 0.01 | 1.97 1.96", "Ga1 | -0.23 -1.33 2.92 | 0.01 0.01 -0.01 | 0.00 0.01 | 1.95 1.94", "Zn1 | 1.40 1.49 2.89 | 0.04 0.02 -0.17 | 0.00 0.11 | 1.32 1.23", "O3 | -1.67 -2.22 2.24 | 0.01 0.01 -0.01 | 0.00 0.00 | -1.33 -1.33", "In2 | 3.22 0.45 -0.52 | -0.14 0.09 0.09 | 0.00 0.20 | 1.94 1.71", "In3 | 1.40 3.55 -0.60 | 0.02 -0.14 0.15 | 0.00 0.17 | 1.93 1.74", "O4 | -0.18 2.64 -1.56 | 0.00 0.02 -0.01 | 0.00 0.03 | -1.29 -1.30", "O5 | 1.67 -0.45 -1.55 | 0.01 -0.03 -0.04 | 0.00 0.03 | -1.28 -1.28", "In4 | 1.57 -2.33 -0.65 | -0.01 0.01 0.01 | 0.00 0.01 | 1.95 1.94", "O6 | -2.10 1.61 0.78 | -0.02 0.00 0.01 | 0.00 0.01 | -1.31 -1.31", "O7 | -0.26 -3.20 -1.25 | 0.00 0.01 -0.01 | 0.02 0.03 | -1.27 -1.28", "O8 | 3.05 2.43 -1.31 | 0.09 0.07 -0.08 | 0.00 0.07 | -1.29 -1.29", "O9 | 3.06 0.62 2.62 | 0.07 -0.03 0.31 | 0.00 0.03 | -1.33 -1.33", "O10 | 1.52 1.51 4.96 | -0.01 0.02 -0.04 | 0.00 0.00 | -1.34 -1.34", "O11 | 4.67 3.37 2.84 | 0.03 0.02 0.07 | 0.00 0.00 | -1.34 -1.34", "O12 | 1.51 5.47 -1.46 | 0.01 -0.10 0.06 | 0.00 0.00 | -1.31 -1.31", "Ga2 | 3.12 0.56 5.35 | 0.01 0.00 -0.15 | 0.00 0.00 | 1.97 1.98", "Zn2 | 4.80 -0.40 -3.43 | -0.03 0.02 0.06 | 0.00 0.00 | 1.36 1.36", "Zn3 | 1.46 5.36 -3.46 | 0.01 -0.04 0.07 | 0.00 0.00 | 1.36 1.35", "Zn4 | 4.77 3.41 5.24 | 0.02 0.02 -0.01 | 0.00 0.00 | 1.36 1.36", "O14 | 4.70 -0.42 -5.70 | 0.01 0.00 -0.03 | 0.00 0.00 | -1.34 -1.34"]}, "curves_in_HSE06": {"columns": "x | Q in u½Å | the cell's energy in eV above its own minimum, of v_In–v_O(+2) | of v_In–v_O(+1). Brackets mark a point that the curve leaves out, as one charge's electrons are changing their state there or before it, and a dash one that wasn't obtained.", "points": ["-1.72 | -8.07 | 2.615 | (2.838)", "-1.29 | -6.06 | 1.417 | (1.658)", "-0.87 | -4.08 | 0.616 | (0.864)", "-0.43 | -2.03 | 0.146 | (0.386)", "0.00 | 0.00 | 0.000 | (0.183)", "0.25 | 1.17 | 0.047 | (0.135)", "0.50 | 2.35 | 0.188 | (0.087)", "0.75 | 3.52 | 0.422 | 0.029", "1.00 | 4.70 | 0.757 | 0.000", "1.80 | 8.44 | 2.682 | 0.631", "2.10 | 9.88 | 3.973 | 1.464", "2.37 | 11.11 | 5.545 | 2.693"]}, "host_crystal": {"primitive_cell_Å": ["6.6346 0.0248 0.0275", "-1.6479 2.8543 0.0000", "1.6985 0.9806 8.6074"], "supercell_matrix": [[-2, -3, 1], [0, 3, -1], [-1, -3, -1]], "nearest_image_Å": 13.2, "means_over_directions_in_r²SCAN": {"optical_permittivity": 4.05, "static_permittivity": 11.9, "mean_longitudinal_optical_phonon_meV": 70}, "masses_of_one_band_and_valley_in_HSE06": {"electron": {"density_of_states": 0.25, "harmonic_mean": 0.25}, "hole": {"density_of_states": 2.1, "harmonic_mean": 1.7}}}, "notes_on_the_results": {"notes_with_values_in_HSE06_unless_they_name_another_method": ["This v_In–v_O(+1) lies 1.72 eV above the lowest that was found at that charge, and so is metastable. The level between the two charges' lowest states is at 1.29 eV from the valence band's edge.", "v_In–v_O(+1) is never the lowest charge (a negative U), by at least 0.43 eV: +2 and 0 are equal at 0.86 eV from the valence band's edge.", "At its own structure v_In–v_O(+1) has a lower electronic state than the one whose values are given: by 0.11 eV in r²SCAN (net spin 1.4 μB).", "In r²SCAN the level lies outside the gap, so one of the two charges would give up its carrier to a band."]}, "run_times": ["HSE06 relaxation and search for lower electronic states in our DFT code, 4 runs (166 atoms): 29 to 57 s each on one H200.", "HSE06 in our DFT code: both charges' relaxations, the points of both curves, and the searches for lower electronic states (166 atoms): 272 s on one H200.", "HSE06 relaxation of the perfect supercell, and band edges in the primitive cell, in our DFT code (168 atoms): 20 s on one H200.", "HSE06 electron–phonon couplings with the band edges in our DFT code (166 atoms): 108 s on one H200.", "DD-r²SCAN in our DFT code: both charges' relaxations, the points of both curves, and the searches for lower electronic states (166 atoms): 399 s on one H200.", "DD-r²SCAN relaxation of the perfect supercell, and band edges in the primitive cell, in our DFT code (168 atoms): 27 s on one H200.", "HISS in our DFT code: both charges' relaxations, the points of both curves, and the searches for lower electronic states (166 atoms): 340 s on one H200.", "HISS relaxation of the perfect supercell, and band edges in the primitive cell, in our DFT code (168 atoms): 41 s on one H200.", "r²SCAN in our DFT code: both charges' relaxations, the points of both curves, and the searches for lower electronic states (166 atoms): 1,641 s on 32 vCPUs (Intel Xeon).", "r²SCAN relaxation of the perfect supercell, and band edges in the primitive cell, in our DFT code (168 atoms): 18 s on 32 vCPUs (AMD EPYC)."]}